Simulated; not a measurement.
{"material": "amorphous Ta₅₁Si₁₉Al₁₅Ti₁₅ oxide", "family": "optical oxide films and glasses", "design": {"base": "Ta", "second": "Al", "second_percent": 15, "third": "Ti", "third_percent": 15, "fourth": "Si", "fourth_percent": 19}, "nominal_atomic_percent": {"Al": 4.72, "O": 68.55, "Si": 5.97, "Ta": 16.04, "Ti": 4.72}, "method": "One cell of this glass, which learned potentials quenched from the melt and DFT then relaxed. One cell's values scatter about the glass's. Springs kept the hot anions from pairing. So fast a quench leaves more disorder than a real glass has, and the composition may really crystallise or unmix. VASP then calculated the cells in r²SCAN+rVV10 at one k-point, without spin. A learned potential proposes how the ions follow a strain or a field, and directions in which it slides are pinned. That can leave one cell's modulus a fifth too high. The moduli are Voigt's averages, an upper bound. Neighbours are counted within 1.32 times the cation's usual distance to its three nearest anions, and their means are over the cations. The mean bond length averages each kind of bond's median. The formation energy is from the elements' crystals and molecules, with no correction. The electrons' responses are plain r²SCAN's. The spectrum is of independent electrons on a finer mesh, with the empty bands raised by HSE06's shift. Tauc's line is fitted where α is 30,000 to 200,000 per cm, and no gap is given where it ends well below the cells' lowest transitions. The index is at 633 nm, from ε∞ in a finite field, with that spectrum's dispersion.", "check_against_measurements": {"summary": "Against measurements on dense films and bulk glasses of oxides and oxynitrides, this method's mean error, and its root-mean-square error in a change, were: density 1% low and 5% (45 cases); Young's modulus 18% low and 21% (29 cases); index 1% high and 3% (34 cases); dielectric constant κ 3% low and 37% (76 cases); Tauc gap 13% low and 23% (31 cases, and 1 with no value). Over amorphous materials of all sorts, they were 1% high and 2% for 50 bond lengths, and 1% high and 13% for 53 coordination numbers. No formation energy or thermal conductivity was compared.", "properties": {"density": {"bar": "met", "least_change_taken_as_resolved": "12%"}, "Young's modulus": {"bar": "missed, with an error in a change of 21% (23% among films), against a bar of 11% and 64% for predicting no change", "least_change_taken_as_resolved": "26%"}, "refractive index": {"bar": "missed, with an error in a change of 4.1% among films, against a bar of 3.5% and 19% for predicting no change", "least_change_taken_as_resolved": "7%"}, "dielectric constant κ": {"bar": "missed, with an error in a change of 37% (45% among films), against a bar of 15% and 90% for predicting no change", "least_change_taken_as_resolved": "57%"}, "Tauc gap": {"bar": "missed, with an error in a change of 23%, against a bar of 9% and 39% for predicting no change", "least_change_taken_as_resolved": "26%"}, "mean bond length": {"bar": "missed, with an error in a change of 2.7% among films, against a bar of 2% and 22% for predicting no change", "least_change_taken_as_resolved": "4%"}, "mean coordination number": {"bar": "missed, with an error in a change of 13% (15% among films), against a bar of 10% and 69% for predicting no change", "least_change_taken_as_resolved": "17%"}}}, "atoms_in_the_cell": {"Al": 6, "O": 69, "Si": 6, "Ta": 16, "Ti": 4}, "density_g_per_cm3": 5.379, "youngs_modulus_gpa": 94.266, "mean_coordination": 5.031, "mean_bond_length_angstrom": 1.87, "formation_energy_ev_per_atom": -3.068, "static_dielectric_constant": 12.294, "refractive_index": 1.909, "tauc_gap_ev": 4.829, "bulk_modulus_gpa": 62.889, "shear_modulus_gpa": 37.701, "electronic_dielectric_constant": 3.519, "hse06_gap_between_levels_at_gamma_ev": 4.675, "failures": [], "structure_from_the_learned_potential": {"cubic_cell_side_angstrom": 11.181, "positions_angstrom": {"Al": [[10.803, 6.856, 3.781], [5.382, 0.671, 2.09], [0.983, 0.992, 0.458], [8.495, 6.178, 8.489], [7.297, 1.087, 8.201], [6.657, 3.59, 3.757]], "O": [[6.531, 8.53, 0.17], [4.528, 9.24, 9.857], [8.426, 1.71, 9.502], [9.176, 7.301, 4.057], [0.827, 8.01, 4.298], [0.806, 5.133, 7.522], [4.375, 0.675, 3.47], [6.719, 4.755, 2.389], [9.322, 6.818, 0.722], [4.854, 0.448, 0.428], [8.311, 3.099, 0.63], [10.498, 1.783, 3.739], [7.874, 10.469, 10.772], [2.456, 4.619, 5.541], [6.854, 5.562, 7.878], [6.08, 0.166, 9.089], [10.347, 0.477, 6.215], [10.126, 9.456, 10.564], [10.844, 5.388, 4.749], [8.229, 3.052, 4.506], [7.153, 7.354, 5.886], [8.763, 9.268, 1.826], [2.932, 5.471, 2.994], [1.942, 2.314, 10.986], [1.231, 1.017, 2.129], [1.069, 7.925, 0.724], [10.948, 2.915, 6.193], [3.848, 1.22, 5.94], [11.048, 8.803, 7.932], [3.069, 8.155, 2.985], [5.972, 2.324, 4.953], [6.368, 3.756, 10.294], [4.861, 7.501, 7.763], [0.062, 6.737, 9.872], [1.731, 0.25, 7.184], [0.412, 6.252, 2.296], [8.914, 4.773, 9.516], [8.317, 7.578, 9.517], [3.635, 7.287, 0.339], [1.406, 3.334, 3.425], [7.235, 9.062, 3.989], [10.723, 4.217, 0.279], [4.57, 4.837, 7.122], [10.427, 1.263, 11.156], [2.06, 8.344, 9.241], [5.045, 5.979, 9.875], [2.901, 9.926, 5.378], [1.986, 2.753, 7.617], [6.283, 2.212, 2.325], [1.615, 1.003, 4.7], [8.506, 10.707, 8.23], [6.538, 10.591, 1.969], [8.41, 0.136, 3.719], [4.452, 3.596, 0.874], [6.299, 2.754, 7.923], [9.051, 9.148, 5.942], [1.428, 10.609, 10.966], [3.694, 3.796, 9.232], [2.606, 6.091, 8.663], [1.891, 7.45, 6.552], [6.367, 4.776, 5.212], [4.237, 7.08, 5.182], [10.881, 0.148, 8.684], [10.818, 2.748, 8.894], [1.948, 5.271, 0.383], [7.95, 1.535, 6.548], [3.937, 3.223, 3.954], [9.969, 6.412, 7.437], [8.727, 4.232, 6.876]], "Si": [[8.195, 8.182, 4.94], [2.651, 4.208, 3.966], [2.532, 0.277, 5.802], [0.904, 1.781, 3.471], [7.783, 10.064, 2.835], [4.487, 1.815, 4.581]], "Ta": [[2.688, 4.463, 7.45], [2.582, 8.163, 4.899], [9.538, 3.254, 10.292], [6.527, 3.556, 1.007], [2.496, 6.909, 1.726], [2.986, 3.798, 10.989], [5.572, 6.438, 6.327], [3.932, 7.469, 9.478], [7.163, 3.343, 6.359], [10.995, 6.062, 0.461], [10.478, 4.737, 6.381], [0.375, 1.62, 7.504], [5.832, 10.359, 10.636], [8.362, 8.435, 0.041], [0.778, 7.145, 8.072], [9.467, 0.072, 9.996]], "Ti": [[9.898, 10.108, 7.185], [9.123, 1.38, 4.796], [0.829, 9.066, 10.472], [5.597, 4.526, 8.914]]}}, "structure_relaxed_by_dft": {"cubic_cell_side_angstrom": 11.175, "positions_angstrom": {"Al": [[10.812, 6.861, 3.78], [5.371, 0.684, 2.085], [0.971, 1.005, 0.469], [8.49, 6.158, 8.481], [7.3, 1.085, 8.2], [6.666, 3.602, 3.758]], "O": [[6.518, 8.527, 0.185], [4.515, 9.249, 9.85], [8.427, 1.7, 9.502], [9.177, 7.293, 4.037], [0.822, 8.03, 4.305], [0.796, 5.113, 7.545], [4.37, 0.687, 3.467], [6.722, 4.766, 2.385], [9.317, 6.813, 0.734], [4.841, 0.481, 0.424], [8.297, 3.083, 0.634], [10.496, 1.779, 3.749], [7.867, 10.441, 10.74], [2.43, 4.636, 5.54], [6.843, 5.564, 7.87], [6.077, 0.168, 9.085], [10.352, 0.464, 6.205], [10.127, 9.447, 10.561], [10.878, 5.398, 4.745], [8.232, 3.054, 4.508], [7.158, 7.345, 5.871], [8.775, 9.282, 1.816], [2.931, 5.465, 2.997], [1.918, 2.328, 10.989], [1.227, 0.985, 2.142], [1.074, 7.918, 0.706], [10.929, 2.902, 6.186], [3.863, 1.216, 5.953], [11.028, 8.803, 7.922], [3.063, 8.168, 2.977], [5.987, 2.316, 4.959], [6.352, 3.758, 10.287], [4.847, 7.491, 7.75], [0.07, 6.714, 9.864], [1.739, 0.231, 7.205], [0.443, 6.275, 2.301], [8.907, 4.756, 9.504], [8.315, 7.562, 9.507], [3.622, 7.284, 0.323], [1.417, 3.317, 3.421], [7.216, 9.047, 3.955], [10.726, 4.207, 0.299], [4.579, 4.821, 7.104], [10.423, 1.273, 11.152], [2.046, 8.338, 9.231], [5.033, 5.979, 9.871], [2.923, 9.926, 5.385], [1.981, 2.748, 7.595], [6.28, 2.22, 2.341], [1.617, 1.008, 4.727], [8.509, 10.698, 8.223], [6.545, 10.615, 1.941], [8.388, 0.136, 3.731], [4.433, 3.588, 0.895], [6.31, 2.74, 7.931], [9.034, 9.156, 5.903], [1.432, 10.624, 10.969], [3.685, 3.783, 9.211], [2.609, 6.084, 8.665], [1.877, 7.431, 6.543], [6.364, 4.774, 5.199], [4.23, 7.059, 5.169], [10.882, 0.132, 8.681], [10.807, 2.739, 8.885], [1.941, 5.273, 0.375], [7.965, 1.539, 6.552], [3.947, 3.233, 3.989], [9.969, 6.406, 7.433], [8.715, 4.254, 6.862]], "Si": [[8.182, 8.174, 4.911], [2.648, 4.205, 3.974], [2.545, 0.275, 5.823], [0.909, 1.767, 3.479], [7.778, 10.066, 2.819], [4.497, 1.815, 4.589]], "Ta": [[2.687, 4.465, 7.45], [2.586, 8.165, 4.898], [9.542, 3.243, 10.303], [6.511, 3.558, 1.011], [2.494, 6.906, 1.732], [2.979, 3.8, 10.98], [5.572, 6.432, 6.32], [3.921, 7.478, 9.473], [7.152, 3.342, 6.359], [10.993, 6.063, 0.463], [10.476, 4.734, 6.37], [0.38, 1.61, 7.494], [5.826, 10.368, 10.645], [8.356, 8.428, 0.036], [0.768, 7.132, 8.07], [9.471, 0.063, 9.985]], "Ti": [[9.885, 10.087, 7.16], [9.119, 1.379, 4.796], [0.838, 9.084, 10.467], [5.577, 4.529, 8.915]]}}, "run_times": ["melt and quench on the learned potential PET-MAD-S 1.6, 6 runs (98 to 102 atoms): 7,458 to 9,304 s each on 4 vCPUs (AMD EPYC).", "r²SCAN+rVV10 relaxation in VASP, 6 runs (98 to 102 atoms): 329 to 2,568 s each on 16 vCPUs (AMD EPYC, Intel Xeon).", "r²SCAN response to a field in VASP, 4 runs (99 to 101 atoms): 1,607 to 2,361 s each on 16 vCPUs (AMD EPYC).", "r²SCAN+rVV10 force constants in VASP, 4 runs (99 to 101 atoms): 674 to 778 s each on 16 vCPUs (AMD EPYC, Intel Xeon).", "r²SCAN+rVV10 elastic constants in VASP, 6 runs (98 to 102 atoms): 933 to 1,051 s each on 16 vCPUs (Intel Xeon).", "HSE06 levels in VASP, 4 runs (99 to 101 atoms): 206 to 267 s each on 16 vCPUs (AMD EPYC, Intel Xeon).", "r²SCAN optical spectrum in VASP, 4 runs (99 to 101 atoms): 534 to 780 s each on 16 vCPUs (AMD EPYC, Intel Xeon).", "r²SCAN response to a field in VASP (again, by damped steps, as the Born charges had missed their sum rule) (99 atoms): 1,825 s on 16 vCPUs (Intel Xeon)."]}